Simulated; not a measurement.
{"formula": "La4Ni3O10", "space_group": "Cmce", "property": "sound speeds, the Debye temperature, and rough estimates of the thermal conductivity", "method": {"name": "Christoffel's equation for sound, starting from the crystal as relaxed in r²SCAN+D3", "program": "dft", "in_general": "The elastic constants, from strained cells in the ground state's own method, give the speeds and the Debye temperature. Cahill's model gives the conductivity of a glass, and Slack's formula a rough one for the crystal, with no scattering calculated and the anharmonicity guessed from Poisson's ratio. In our test on 51 measured crystals, with r²SCAN's elastic constants, Slack's was typically off by a factor of 2.6, either way. The ground state's own program gives the stresses. Our own scripts fit the elastic constants to them, and apply the published formulas.", "caveats": ["The ground state's runs didn't search the filling of the open d or f shell, so a state of lower energy, perhaps with a gap, may have been missed."]}, "caution": "Some of these results are doubtful; see the notes after them.", "structure": {"cell": {"a": 5.391, "b": 27.774, "c": 5.478}, "sites": [["La", "8f", 0, 0.0677, 0.4987], ["La", "8f", 0, 0.1986, 0.4903], ["Ni", "4a", 0, 0, 0], ["Ni", "8f", 0, 0.1387, 0.9983], ["O", "8e", 0.25, 0.0095, 0.25], ["O", "8e", 0.25, 0.1324, 0.25], ["O", "8e", 0.25, 0.354, 0.25], ["O", "8f", 0, 0.0676, 0.939], ["O", "8f", 0, 0.2161, 0.0388]], "relaxed_in": "r²SCAN+D3", "starting_structure": "a measured one from the Crystallography Open Database"}, "values": {"longitudinal_sound_speed_of_a_polycrystal_in_km/s": null, "shear_sound_speed_of_a_polycrystal_in_km/s": null, "Debye_mean_of_the_sound_speeds_in_km/s": null, "highest_sound_speed_in_any_direction_in_km/s": null, "lowest_sound_speed_in_any_direction_in_km/s": null, "acoustic_impedance_of_a_polycrystal_in_MRayl": null, "Debye_temperature_from_the_elastic_constants_in_K": null, "least_lattice_thermal_conductivity_at_300_K_by_Cahill's_model_in_W/(m_K)": null, "lattice_thermal_conductivity_at_300_K_by_Slack's_formula_in_W/(m_K)": null}, "notes_on_the_results": {"notes": ["Sound, from the elastic constants by the DFT code's r²SCAN+D3: not settled. A strained cell lies 1.4 meV per atom lower than it would if its stress were linear in the strain, so the stresses give no reliable elastic constants. That can happen where a strain lets an open shell's orbitals or spins settle into another state, or where the crystal is near an instability."]}, "run_times": {"this_calculation": ["r²SCAN+D3 relaxation in a fixed cell for the elastic constants, 7 runs (34 atoms, 9×9×9 k-mesh, spin-polarised): from 25 min (7 steps) to 1.7 h (8 steps) on 16 vCPUs, summing to 8.1 h.", "r²SCAN+D3 single point for the elastic constants (34 atoms, 9×9×9 k-mesh, spin-polarised): 3.3 min on 16 vCPUs (AMD EPYC).", "Together these used 131 vCPU-hours."]}}